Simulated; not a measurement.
{"formula": "PdGaRhO6", "space_group": "P4_2nm", "property": "refractive index and optical absorption", "method": {"name": "r²SCAN by independent particles, moved to HSE06's gap, without excitons, local fields, phonons or spin–orbit coupling", "program": "dft", "known_error": "We have no test on magnets, and in our tests on 54 other crystals with direct gaps over 1.2 eV, it missed the refractive index measured below the gap by 3% on average."}, "notes": ["The onsets share the error of HSE06's gap. In our one test on a magnet of a 4d or 5d metal HSE06's gap was about 2 eV wider than the measured one, and in 44 magnetic insulators of 3d metals it missed by 0.7 eV on average.", "The remaining notes are on the crystal's structure and ground state.", "r²SCAN can choose the wrong magnetic order, or give one to a crystal that really has none."], "caution": "Some of these results are doubtful; see the notes after them.", "structure": {"cell": {"a": 4.506, "c": 9.163}, "sites": [["Pd", "2a", 0, 0, 0], ["Ga", "2a", 0, 0, 0.332], ["Rh", "2a", 0, 0, 0.6645], ["O", "4c", 0.1904, 0.1904, 0.4981], ["O", "4c", 0.1927, 0.1927, 0.8302], ["O", "4c", 0.1961, 0.1961, 0.1688]], "relaxed_in": "r²SCAN", "starting_structure": "a calculated one from the Alexandria database"}, "values": {"refractive_index_at_long_wavelengths": 3.58, "electronic_permittivity": 12.8, "refractive_index_at_589_nm": 2.95, "refractive_index_at_589_nm_by_polarisation": {"across c": 2.89, "along c": 3.09}, "birefringence_at_long_wavelengths": 0.299, "birefringence_at_589_nm": 0.204, "abbe_number": null, "onset_of_direct_absorption_at_1_per_μm_eV": 1.34, "onset_above_band_gap_eV": 0.04, "onset_of_direct_absorption_at_10_per_μm_eV": 1.35, "direct_absorption_at_589_nm_per_μm": 43, "efficiency_of_an_ideal_solar_cell_0.5_μm_thick_by_direct_absorption_percent": 32.3}, "ground_state": {"method": "r²SCAN", "program": "dft", "energy_above_hull_meV_per_atom": 48, "magnetic_order": "antiferromagnetic"}, "notes_on_the_results": {"notes": ["Every transition is moved up by 0.95 eV, which makes the least direct gap 1.34 eV, as in HSE06. The band gap in HSE06 is 1.30 eV, and without phonons nothing is absorbed between the two.", "The transition across r²SCAN's least direct gap is weak: its Kane energy 2|p|²/m is 0.10 eV, as a mean over polarisations (0.14 across c and 0.00 along c). Several states lie at each end, and the Kane energy is summed over those at one end. The first transition at that point whose mean Kane energy is 1 eV or more lies 2.32 eV higher. But absorption is strong just above that gap, so the transition across the least direct gap doesn't describe the edge.", "The polarisations' onsets lie close together: their spread, from where one reaches 1 per μm to where all do, is 0.03 eV.", "Up to 8 eV, the mean ε₂, smoothed by 0.1 eV, has peaks of 17 at 1.8 eV and 10 at 5.6 eV.", "Light of 589 nm lies above the direct gap, so the index there is the real part of a complex one, which we haven't tested and which can change fast with the wavelength. The mean index doesn't rise from 656 nm to 486, where it is 3.08 and 2.79, so it has no Abbe number.", "Sunlight (AM1.5G) offers 35.9 mA/cm² above the band gap of 1.30 eV, of which a film 500 nm thick on a mirror, with no reflection at its front, absorbs 35.1. With only the radiative loss of a perfect absorber with that gap, a film's efficiency would be 32.3%. That is as uncertain as the absorption near the edge.", "The shift exceeds the gap that it corrects, so the strength of the absorption near the edge is uncertain. Where that absorption is strong, the index is uncertain too, even at long wavelengths. In a magnet one shift for all transitions is crude, and those within an ion's own shell, which colour many such crystals, are missing.", "HSE06 can hold up moments and open a false gap in a compound of a 4d or 5d metal that is really a metal, as many ruthenates and molybdates are.", "The remaining notes are on the crystal's structure and ground state.", "Without a U, the gap in r²SCAN of a compound with moments on an open d shell can be several times too narrow.", "The ground state leaves out spin–orbit coupling, which is strong on Rh, and can change or remove the moments, and with them the order and any gap."]}, "run_times": {"this_property": ["HSE06 single point with band energies (36 atoms, 32 k-points, bands at 5 k-points, spin-polarised): 52 s on 32 vCPUs (AMD EPYC).", "r²SCAN single point with independent-particle optics (36 atoms, 243 k-points, 297 bands, k·p interpolation between the k-points, spin-polarised): 3.0 min on 16 vCPUs (AMD EPYC).", "r²SCAN single point with independent-particle optics (36 atoms, 243 k-points, 1 k-point for the optics, 81 empty bands, spin-polarised): 76 s on 16 vCPUs (AMD EPYC).", "Together these used 97 vCPU-minutes."]}}